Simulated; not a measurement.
{"formula": "Pu3Si2", "space_group": "P2_1/c", "property": "surface energy and work function", "of": {"face": "(1 0 0)", "termination": "Si, with Pu at 0.29 Å beneath it as cut"}, "method": {"name": "r²SCAN on a slab", "program": "dft", "known_error": "In our r²SCAN tests on four faces of Fe and Ni, work functions were 0.25 to 1.0 eV too low, and Fe's mean surface energy matched measurement; other magnets' are untested."}, "notes": ["The slab was started in the crystal's magnetic order, and no other was tried at the face.", "Its f electrons can settle in other orbitals than the crystal's, which isn't checked directly. In our tests that moved a metal's surface energy by about 0.1 J/m², and made an oxide's far too high.", "The surface stress is rough: in our test on one face of a metal, it went from 0.8 to 1.9 N/m with the mesh and the thickness.", "The moments are sizes, for each element's outermost atoms, however deep those lie. Each is within a sphere whose radius is about 0.4 of its atom's shortest bond, so a change in that bond at the face changes the value by that alone.", "The cut breaks 19.0 Pu–Si (2.98 to 3.10 Å) and 11.9 Pu–Pu (3.42 to 3.59 Å) bonds per nm², for the two new faces together.", "The slab is bare and stoichiometric. A learned potential (PET-OMat) chose its cut and starting positions, from which r²SCAN relaxed it. A reconstruction may have been missed, and no other thickness was tried.", "The values leave out spin–orbit coupling.", "The remaining notes are on the crystal's structure and ground state.", "The crystal's structure is within 0.1 Å of space group P4/mnc.", "A partly filled 5f shell has several states in r²SCAN, and a calculation can end in one that is up to 0.1 eV per atom above the lowest, with another gap and another ranking of the magnetic orders. In our tests, r²SCAN's volumes for metals with moments on plutonium ran from 6% too small to 10% too large. An order of the 5f electrons can distort a crystal far more here than it really does: in our tests it strained a cubic one by 3.5%.", "The ground state's moments on plutonium are the spins alone, without the orbital moments that spin–orbit coupling brings. The real moments on plutonium, and their order, may be quite different, and in many such metals they vanish.", "DFT can miss strong correlation in the 5f bands of plutonium, so the real states at the Fermi level may be quite different.", "r²SCAN can give a metal moments that are too large, or that the real one lacks, and can choose the wrong order."], "caution": "The crystal's structure or ground state is in some doubt; see the notes after the results.", "values": {"surface_energy_J_per_m2": 1.13, "work_function_eV": 3.41, "tensile_surface_stress_averaged_over_directions_N_per_m": 0.9, "outer_atoms_move_out_from_slab_middle_A": {"Si": -0.09}, "moment_within_spheres_of_topmost_atoms_μB": {"Pu": 5.09}, "their_moment_within_spheres_in_the_crystal_μB": {"Pu": 4.95}}, "structure": {"cell": {"a": 7.543, "b": 7.534, "c": 11.178, "beta": 132.25}, "sites": [["Pu", "4e", 0.1605, 0.191, 0.4979], ["Pu", "4e", 0.2826, 0.0019, 0.2829], ["Pu", "4e", 0.3114, 0.6621, 0.5018], ["Si", "4e", 0.137, 0.1125, 0.7496], ["Si", "4e", 0.3626, 0.6136, 0.2499]], "relaxed_in": "r²SCAN", "starting_structure": "a calculated one from the Materials Project", "slab": {"atoms": 40, "thickness_A": 11.2, "surface_cell": {"a": 7.53, "b": 11.18, "gamma": 90.0}}}, "ground_state": {"method": "r²SCAN", "program": "dft", "energy_above_hull_meV_per_atom": 43, "magnetic_order": "ferromagnetic"}, "notes_on_the_results": {"notes": ["Another cut of this face gives 1.13 J/m².", "The remaining notes are on the crystal's structure and ground state.", "The crystal's relaxation began in space group P4/mbm with 10 atoms in the primitive cell, and didn't keep that symmetry.", "Spin–orbit coupling takes the ground state's density of states at the Fermi level from 1.07 to 1.34 per eV per atom. So large a change may come from a sharp peak, and is then unreliable."]}, "run_times": {"this_property": ["The learned potential PET-OMat, first guess at the structure, which DFT may not use (40 atoms): 10 s on 4 vCPUs (AMD EPYC).", "The learned potential PET-OMat, screening and relaxations of candidate slabs, 5 runs: from 44 s (at most 96 atoms, 1 face) to 2.4 min (at most 125 atoms, 5 faces) on 16 vCPUs (Intel Xeon), summing to 7.5 min.", "r²SCAN relaxation in a fixed cell, with its SCF unconverged (40 atoms, 20 k-points, spin-polarised, cell with vacuum, 3 steps): 69 min on 16 vCPUs (AMD EPYC).", "r²SCAN relaxation in a fixed cell, with its SCF unconverged, 4 runs (80 atoms, 15 k-points, spin-polarised, cell with vacuum): 60 min to 2.9 h each on 32 vCPUs, summing to 7.2 h.", "r²SCAN relaxation in a fixed cell, 2 runs (spin-polarised, cell with vacuum): 2.1 h (40 atoms, 20 k-points, 6 steps) and 5.1 h (80 atoms, 15 k-points, 4 steps) on 32 vCPUs.", "r²SCAN relaxation in a fixed cell (40 atoms, 20 k-points, spin-polarised, cell with vacuum, 4 steps): 34 min on 16 vCPUs (AMD EPYC).", "r²SCAN single point, 2 runs (40 atoms, 40 k-points, spin-polarised, cell with vacuum): 24 to 36 min each on 16 vCPUs (AMD EPYC).", "r²SCAN single point, 3 runs (spin-polarised): from 30 min (40 atoms, 240 k-points) to 6.3 h (80 atoms, 32 k-points, cell with vacuum) on 32 vCPUs, summing to 9.6 h.", "r²SCAN relaxation in a fixed cell, out of memory, 3 runs (80 atoms, 15 k-points, spin-polarised, cell with vacuum): 3 to 4 s each on 32 vCPUs, summing to 10 s.", "r²SCAN relaxation in a fixed cell, unfinished (80 atoms, 15 k-points, spin-polarised, cell with vacuum): 5.0 h on 32 vCPUs (Intel Xeon).", "r²SCAN single point, with its SCF unconverged, 2 runs (spin-polarised): 79 min (40 atoms, 288 k-points) and 1.7 h (80 atoms, 32 k-points, cell with vacuum) on 32 vCPUs.", "r²SCAN single point, out of memory, 2 runs (spin-polarised): 3 s (40 atoms, 288 k-points) and 7 s (80 atoms, 32 k-points, cell with vacuum) on 32 vCPUs (Intel Xeon).", "Together these used 1069 vCPU-hours.", "These runs were for 5 cuts of its faces together."]}}